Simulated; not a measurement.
{"formula": "MgAl6O10", "space_group": "Cm", "property": "spin–orbit splittings at the band edges", "method": {"name": "r²SCAN with spin–orbit coupling", "program": "dft", "known_error": "In our tests on 11 semiconductors with no atom heavier than tellurium, r²SCAN's split-off energies were typically 5% under the measured ones (in Carrier and Wei, arXiv:cond-mat/0403409), while its gaps are usually too narrow, and its spin splittings have had only one test against measurement (Sakano et al., arXiv:1205.3005)."}, "notes": ["The bands, and so the gap, were made self-consistent with spin–orbit coupling, with no atom moved.", "Coordinates of k are in the reciprocal axes of the conventional cell.", "The remaining notes are on the crystal's structure and ground state.", "The gap in r²SCAN is typically 20 to 30% too narrow, by our tests."], "caution": "The crystal's structure or ground state is in some doubt; see the notes after the results.", "structure": {"cell": {"a": 9.772, "b": 5.668, "c": 23.122, "beta": 98.43}, "sites": [["Mg", "2a", 0.0014, 0, 0], ["Mg", "2a", 0.0565, 0, 0.1552], ["Mg", "2a", 0.4064, 0, 0.2056], ["Mg", "2a", 0.6505, 0, 0.9487], ["Al", "2a", 0.1205, 0, 0.8731], ["Al", "2a", 0.1471, 0, 0.3892], ["Al", "2a", 0.1929, 0, 0.6063], ["Al", "2a", 0.2476, 0, 0.7504], ["Al", "2a", 0.3262, 0, 0.9753], ["Al", "2a", 0.4649, 0, 0.3614], ["Al", "2a", 0.5103, 0, 0.578], ["Al", "2a", 0.5286, 0, 0.0781], ["Al", "2a", 0.6003, 0, 0.8072], ["Al", "2a", 0.7314, 0, 0.1799], ["Al", "2a", 0.7262, 0, 0.6832], ["Al", "2a", 0.8044, 0, 0.4115], ["Al", "2a", 0.8566, 0, 0.5557], ["Al", "2a", 0.9334, 0, 0.2834], ["Al", "4b", 0.0799, 0.2503, 0.484], ["Al", "4b", 0.1841, 0.2521, 0.283], ["Al", "4b", 0.2792, 0.2495, 0.0781], ["Al", "4b", 0.3751, 0.2547, 0.8732], ["Al", "4b", 0.4724, 0.2554, 0.6842], ["O", "2a", 0.0705, 0, 0.7211], ["O", "2a", 0.088, 0, 0.2428], ["O", "2a", 0.1643, 0, 0.5293], ["O", "2a", 0.196, 0, 0.0321], ["O", "2a", 0.2768, 0, 0.3326], ["O", "2a", 0.2748, 0, 0.8282], ["O", "2a", 0.3776, 0, 0.1225], ["O", "2a", 0.3814, 0, 0.6306], ["O", "2a", 0.4546, 0, 0.924], ["O", "2a", 0.494, 0, 0.4364], ["O", "2a", 0.5704, 0, 0.7256], ["O", "2a", 0.6024, 0, 0.2367], ["O", "2a", 0.6694, 0, 0.5311], ["O", "2a", 0.6815, 0, 0.0366], ["O", "2a", 0.7765, 0, 0.8329], ["O", "2a", 0.7836, 0, 0.3305], ["O", "2a", 0.8623, 0, 0.1289], ["O", "2a", 0.8739, 0, 0.6348], ["O", "2a", 0.972, 0, 0.9168], ["O", "2a", 0.9913, 0, 0.4322], ["O", "4b", 0.026, 0.2492, 0.8327], ["O", "4b", 0.0377, 0.2356, 0.3307], ["O", "4b", 0.1152, 0.2722, 0.6317], ["O", "4b", 0.1391, 0.2776, 0.1289], ["O", "4b", 0.2163, 0.2502, 0.4307], ["O", "4b", 0.2349, 0.219, 0.9241], ["O", "4b", 0.3254, 0.2776, 0.2368], ["O", "4b", 0.3197, 0.2502, 0.7209], ["O", "4b", 0.4214, 0.2247, 0.032], ["O", "4b", 0.4408, 0.2498, 0.5326]], "relaxed_in": "r²SCAN", "starting_structure": "a calculated one from the Materials Project"}, "values": {"r²SCAN_gap_without_the_coupling_eV": 4.5, "r²SCAN_gap_with_the_coupling_eV": 4.51, "valence_top_at": "zone-boundary point k = (0.5, 0.5, −0.5)", "conduction_bottom_at": "Γ", "valence_spin_splitting_meV": 0, "valence_spin_splitting_coefficient_α_eV_Å": "under 0.05", "conduction_spin_splitting_meV": 0, "conduction_spin_splitting_coefficient_α_eV_Å": "under 0.05"}, "ground_state": {"method": "r²SCAN", "program": "dft", "energy_above_hull_meV_per_atom": 38, "magnetic_order": "none"}, "notes_on_the_results": {"notes": ["Without the coupling, neither edge is a threefold level that lies clear of the other bands, so no split-off energy is given.", "Spins at the valence edge: the band's two branches lie within 1 meV of each other. Near the zone-boundary point k = (0.5, 0.5, −0.5) they have no splitting that is linear in k, or one with a coefficient under 0.05 eV Å.", "Spins at the conduction edge: the band's two branches lie within 1 meV of each other. Near Γ they have no splitting that is linear in k, or one with a coefficient under 0.05 eV Å.", "The remaining notes are on the crystal's structure and ground state.", "Learned potentials relaxed some other structures of this formula and put them higher, and DFT didn't calculate them, so one may still be lower."]}, "run_times": {"this_property": ["r²SCAN+SOC single point with band energies (68 atoms, 16 k-points, with a search for the band edges over many further k-points): 4.2 min on 16 vCPUs (AMD EPYC)."]}}